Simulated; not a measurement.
{"formula": "Er2Si2O7", "space_group": "P2_1/c", "property": "band gap", "method": {"name": "HSE06, without phonons or spin–orbit coupling", "program": "our DFT code"}, "notes": ["Real 4f levels can lie within the gap, and absorb light below it.", "Coordinates of k are in the reciprocal axes of the conventional cell.", "The remaining notes are on the crystal's structure and ground state.", "Er is calculated as trivalent, with its 4f electrons held in the core, so their moment and levels are left out. Its PAW file is pslibrary's, regenerated with an added f projector that was set by agreement with VASP."], "values": {"band_gap_eV": 6.73, "gap_type": "indirect", "valence_top_at": "zone-boundary point k = (0.5, 0, 0)", "conduction_bottom_at": "Γ", "least_direct_gap_eV": 6.78, "least_direct_gap_at": "Γ"}, "structure": {"cell": {"a": 4.696, "b": 10.723, "c": 5.529, "beta": 96.13}, "sites": [["Er", "4e", 0.3895, 0.1508, 0.5929], ["Si", "4e", 0.1401, 0.6128, 0.3547], ["O", "2a", 0, 0, 0], ["O", "4e", 0.1194, 0.2034, 0.2544], ["O", "4e", 0.2955, 0.5512, 0.1316], ["O", "4e", 0.3778, 0.6836, 0.5405]], "relaxed_in": "r²SCAN", "starting_structure": "a measured one from the Crystallography Open Database"}, "ground_state": {"method": "r²SCAN", "program": "our DFT code", "energy_above_hull_meV_per_atom": 0, "band_gap_eV": 5.62, "magnetic_order_without_4f_moments": "none"}, "notes_on_the_results": {"on_the_method": {"known_error": "In our tests on 19 crystals other than halides to which it gave over 6 eV, HSE06 missed the measured gap, mostly an edge of absorption, by 0.65 eV on average, and was usually too narrow."}}, "run_times": {"this_property": ["Our DFT code, HSE06 single point with band energies (22 atoms, 20 k-points, bands at 6 k-points): 2.1 min on 16 vCPUs (AMD EPYC)."]}}